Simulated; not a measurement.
{"material": "amorphous Si₀.₉Ti₀.₁O₁.₂₂N₀.₅₂ on 4H-SiC", "family": "amorphous insulators on GaN and silicon carbide", "design": {"channel": "4H-SiC", "host": "Si", "guest": "Ti", "share": 0.1, "nitrogen": 0.3}, "what": "one cell of amorphous Si₀.₉Ti₀.₁O₁.₂₂N₀.₅₂", "formula": "Ti4N22O51Si38", "method": "Quenched from the melt with the learned potential PET-MAD, which also gave the vibrations, and relaxed with its cell in r²SCAN (our DFT code). The gap with vibrations is from one snapshot, so its difference from the gap at rest is noisy. A gap is at Γ. It passes over one filled level for every 20 anions, and up to as many empty ones that are spread over fewer than ten atoms. The optical permittivity is from r²SCAN in VASP.", "check_against_measurements": {"summary": "Barriers for holes were compared with 18 photoemission values from three groups, mostly of simple oxides on GaN. A change of insulator within one group's values was 0.63 eV off, against 1.03 eV for predicting no change, but among the metal oxides alone it was hardly better than predicting no change. Barriers for electrons failed the same check (1.6 eV off, no better than no change), and oxynitrides, the interface's own dipole and the other properties are unchecked.", "properties": {"barrier for holes": {"bar": "missed, with an error in a change of 0.63 eV, where 0.5 was allowed and predicting no change gives 1.03", "least_change_taken_as_resolved": "0.65 eV"}}, "failed": {"barrier for electrons": "an error in a change of 1.63 eV, against a bar of 0.50 and 1.60 for predicting no change"}}, "known_limit": "Against 12 measured cases on GaN and SiC, ten of this method's conduction edges were within about 0.8 eV, as often high as low. MgO's was about 3 eV too low, and that of an oxide of Al and Ti 1.5 eV too high. So a change in the barrier for electrons between insulators was no better than predicting none.", "caveats": ["By our own rule, a cell is partly crystallised if its cations' strongest Bragg peak is over half a perfect crystal's. Glassy ones have 0.15 to 0.4 of it, and some lie between.", "The hybrid's gaps of these glasses can miss those of real films by about 2 eV either way. Silica's is 9.9 eV against a measured 8.9 (Afanas'ev and Stesmans, 2000), and MgO's barriers on GaN are 2.3 eV for holes and 0.1 for electrons, against a measured 1.2 and 2.8 (Supardan and colleagues, 2019)."], "quench_ps": 13.8, "partly_crystallised": false, "density_g_cm3": 2.489, "optical_permittivity_zz": 2.818, "gap_ev": {"r2scan": 3.303, "hse06": 4.439, "dielectric_dependent_pbe0": 6.183, "dielectric_dependent_pbe0_with_vibrations": 5.927}, "cations": {"Si": {"anions_around": 3.947, "median_bond_angstrom": 1.639}, "Ti": {"anions_around": 5.0, "median_bond_angstrom": 1.945}}, "largest_force_left_ev_angstrom": 0.025, "structure_from_learned_potential": {"lattice_angstrom": [[11.662, 0.0, 0.0], [0.0, 11.662, 0.0], [0.0, 0.0, 11.662]], "sites_fractional": [["Si", 0.5429, 0.3632, 0.0825], ["Si", 0.0966, 0.1089, 0.6432], ["Si", 0.9189, 0.3667, 0.9784], ["Si", 0.8506, 0.7151, 0.4494], ["Si", 0.8727, 0.9707, 0.5824], ["O", 0.5826, 0.2874, 0.9704], ["O", 0.1676, 0.095, 0.5265], ["N", 0.3894, 0.9514, 0.7801], ["Si", 0.0195, 0.591, 0.9898], ["O", 0.1329, 0.9976, 0.1487], ["O", 0.0954, 0.5002, 0.5587], ["N", 0.4567, 0.3412, 0.4638], ["Si", 0.4482, 0.8687, 0.5198], ["O", 0.1324, 0.8982, 0.4148], ["O", 0.4774, 0.4807, 0.0424], ["O", 0.2324, 0.1963, 0.146], ["O", 0.6176, 0.9371, 0.3254], ["O", 0.2925, 0.6113, 0.0974], ["O", 0.272, 0.3945, 0.072], ["Si", 0.1863, 0.6889, 0.1435], ["O", 0.8955, 0.6359, 0.9362], ["Si", 0.7822, 0.4737, 0.1521], ["Si", 0.927, 0.2985, 0.7169], ["Si", 0.6033, 0.1536, 0.9292], ["O", 0.7193, 0.8706, 0.0976], ["O", 0.1906, 0.0893, 0.7453], ["Ti", 0.0707, 0.7441, 0.789], ["N", 0.0515, 0.6303, 0.1294], ["O", 0.9589, 0.0794, 0.8676], ["Si", 0.8785, 0.1253, 0.974], ["O", 0.1931, 0.7285, 0.2772], ["Si", 0.4724, 0.9496, 0.0441], ["Si", 0.7824, 0.2082, 0.5449], ["O", 0.6057, 0.8767, 0.8026], ["O", 0.8302, 0.5988, 0.1954], ["N", 0.5568, 0.9315, 0.6021], ["N", 0.9993, 0.0001, 0.6508], ["Si", 0.8395, 0.916, 0.149], ["N", 0.6599, 0.4522, 0.5975], ["Si", 0.2221, 0.9335, 0.0673], ["O", 0.6496, 0.6853, 0.6584], ["Si", 0.9423, 0.6843, 0.2142], ["N", 0.7492, 0.1341, 0.9096], ["Si", 0.7682, 0.5777, 0.9365], ["Si", 0.2136, 0.5767, 0.5442], ["N", 0.7964, 0.9745, 0.7176], ["O", 0.3489, 0.9591, 0.4827], ["O", 0.6454, 0.2268, 0.5209], ["N", 0.9738, 0.7187, 0.358], ["Si", 0.3132, 0.3052, 0.1694], ["Si", 0.2235, 0.0013, 0.44], ["O", 0.5842, 0.7341, 0.2141], ["O", 0.3829, 0.7099, 0.8208], ["N", 0.6489, 0.4058, 0.1762], ["O", 0.6798, 0.6584, 0.0111], ["O", 0.8466, 0.3263, 0.4986], ["Si", 0.9392, 0.9679, 0.7852], ["Ti", 0.6758, 0.8383, 0.6711], ["O", 0.491, 0.5335, 0.7313], ["O", 0.5181, 0.8222, 0.0239], ["N", 0.8833, 0.0365, 0.0866], ["O", 0.2106, 0.8513, 0.759], ["O", 0.4505, 0.2851, 0.1536], ["N", 0.5282, 0.0664, 0.009], ["N", 0.7376, 0.1877, 0.2807], ["Ti", 0.7258, 0.0439, 0.3552], ["O", 0.4947, 0.7879, 0.4188], ["O", 0.9201, 0.8062, 0.151], ["Si", 0.7188, 0.3296, 0.2803], ["Si", 0.2491, 0.9851, 0.8099], ["Si", 0.3493, 0.8136, 0.7387], ["N", 0.8638, 0.5732, 0.5118], ["O", 0.2919, 0.3518, 0.298], ["N", 0.8015, 0.4529, 0.0092], ["O", 0.7092, 0.5452, 0.8153], ["O", 0.6835, 0.4078, 0.399], ["O", 0.3819, 0.783, 0.6098], ["Si", 0.6297, 0.7645, 0.087], ["Si", 0.9742, 0.5418, 0.6095], ["Si", 0.1154, 0.7606, 0.3899], ["Si", 0.3404, 0.5038, 0.023], ["O", 0.0392, 0.2346, 0.6622], ["N", 0.3009, 0.5322, 0.4463], ["O", 0.8401, 0.9735, 0.2796], ["O", 0.2176, 0.9925, 0.9419], ["O", 0.846, 0.3839, 0.2435], ["N", 0.8085, 0.2135, 0.688], ["N", 0.587, 0.1131, 0.7767], ["O", 0.3223, 0.5084, 0.8855], ["O", 0.3539, 0.9471, 0.112], ["O", 0.1624, 0.7042, 0.5081], ["N", 0.7256, 0.7325, 0.3933], ["Si", 0.7373, 0.1105, 0.7663], ["Si", 0.528, 0.9836, 0.7433], ["Si", 0.779, 0.454, 0.5075], ["Si", 0.1576, 0.1113, 0.2246], ["N", 0.9781, 0.8469, 0.8443], ["O", 0.0276, 0.4518, 0.9895], ["O", 0.9908, 0.6554, 0.6853], ["O", 0.1927, 0.8011, 0.061], ["N", 0.8153, 0.0729, 0.4948], ["N", 0.9141, 0.2439, 0.0562], ["O", 0.2663, 0.5843, 0.6777], ["Si", 0.3512, 0.4113, 0.4085], ["Si", 0.6261, 0.5536, 0.7014], ["O", 0.8567, 0.8331, 0.5481], ["O", 0.9195, 0.4322, 0.6772], ["Si", 0.6121, 0.793, 0.3401], ["Ti", 0.894, 0.1612, 0.1965], ["Si", 0.5849, 0.3549, 0.5087], ["Si", 0.366, 0.5775, 0.7746], ["O", 0.9278, 0.3117, 0.8526], ["O", 0.2432, 0.0752, 0.3262], ["O", 0.1131, 0.6436, 0.9028], ["O", 0.0345, 0.1594, 0.2668]]}, "structure_after_r2scan": {"lattice_angstrom": [[11.592, 0.041, -0.124], [0.041, 11.412, -0.406], [-0.124, -0.406, 12.031]], "sites_fractional": [["Si", 0.5404, 0.3657, 0.0817], ["Si", 0.0983, 0.1049, 0.6562], ["Si", 0.9181, 0.3633, 0.9794], ["Si", 0.8527, 0.706, 0.4472], ["Si", 0.8741, 0.9654, 0.5798], ["O", 0.5819, 0.2894, 0.9703], ["O", 0.1766, 0.0917, 0.5478], ["N", 0.3851, 0.9556, 0.7728], ["Si", 0.0167, 0.593, 0.9922], ["O", 0.1353, 0.0135, 0.1477], ["O", 0.0992, 0.4893, 0.5582], ["N", 0.4676, 0.3337, 0.424], ["Si", 0.4455, 0.8645, 0.5165], ["O", 0.1318, 0.896, 0.4217], ["O", 0.4761, 0.4841, 0.0428], ["O", 0.2299, 0.2143, 0.1735], ["O", 0.6267, 0.932, 0.3334], ["O", 0.2902, 0.6084, 0.0995], ["O", 0.2743, 0.3865, 0.0514], ["Si", 0.1874, 0.6901, 0.1519], ["O", 0.8895, 0.6322, 0.9406], ["Si", 0.7801, 0.4721, 0.1492], ["Si", 0.9244, 0.301, 0.7205], ["Si", 0.604, 0.1536, 0.9224], ["O", 0.7131, 0.872, 0.1045], ["O", 0.1826, 0.0891, 0.7651], ["Ti", 0.0754, 0.7385, 0.7959], ["N", 0.0516, 0.6345, 0.1298], ["O", 0.9599, 0.0767, 0.8667], ["Si", 0.8785, 0.1195, 0.9714], ["O", 0.1966, 0.7198, 0.2862], ["Si", 0.4747, 0.9565, 0.045], ["Si", 0.7828, 0.204, 0.546], ["O", 0.6053, 0.8828, 0.7987], ["O", 0.8292, 0.6005, 0.1928], ["N", 0.553, 0.9254, 0.605], ["N", 0.0002, 0.995, 0.653], ["Si", 0.8381, 0.9202, 0.1464], ["N", 0.6587, 0.4461, 0.592], ["Si", 0.2278, 0.9409, 0.0745], ["O", 0.65, 0.6763, 0.666], ["Si", 0.9422, 0.6861, 0.2149], ["N", 0.7503, 0.1334, 0.9032], ["Si", 0.7628, 0.5702, 0.9386], ["Si", 0.2129, 0.5746, 0.5532], ["N", 0.7951, 0.9732, 0.7091], ["O", 0.3518, 0.9593, 0.4749], ["O", 0.6472, 0.2176, 0.506], ["N", 0.9734, 0.7134, 0.3566], ["Si", 0.3142, 0.3218, 0.1622], ["Si", 0.2219, 0.0035, 0.4466], ["O", 0.5853, 0.7309, 0.213], ["O", 0.3963, 0.7188, 0.8093], ["N", 0.6466, 0.4107, 0.1761], ["O", 0.673, 0.6542, 0.0114], ["O", 0.8481, 0.3195, 0.5025], ["Si", 0.938, 0.9637, 0.7794], ["Ti", 0.6729, 0.8336, 0.6726], ["O", 0.4871, 0.5233, 0.7278], ["O", 0.5117, 0.8212, 0.0316], ["N", 0.8786, 0.0351, 0.08], ["O", 0.2091, 0.8464, 0.7591], ["O", 0.4491, 0.287, 0.1457], ["N", 0.5296, 0.0636, 0.9925], ["N", 0.7358, 0.1888, 0.2727], ["Ti", 0.7282, 0.0495, 0.3544], ["O", 0.4956, 0.783, 0.4146], ["O", 0.9178, 0.808, 0.157], ["Si", 0.7163, 0.333, 0.2741], ["Si", 0.2483, 0.9832, 0.8179], ["Si", 0.3478, 0.8132, 0.7273], ["N", 0.8694, 0.5667, 0.5115], ["O", 0.3052, 0.4083, 0.2747], ["N", 0.7968, 0.4481, 0.0099], ["O", 0.7043, 0.5345, 0.8168], ["O", 0.6893, 0.4068, 0.3971], ["O", 0.3731, 0.7825, 0.5987], ["Si", 0.6244, 0.7627, 0.0914], ["Si", 0.978, 0.5354, 0.6087], ["Si", 0.1154, 0.7542, 0.3941], ["Si", 0.3393, 0.5036, 0.0164], ["O", 0.039, 0.234, 0.6715], ["N", 0.32, 0.5274, 0.4802], ["O", 0.8443, 0.9879, 0.2725], ["O", 0.2246, 0.9799, 0.9473], ["O", 0.8453, 0.381, 0.2357], ["N", 0.8033, 0.216, 0.6861], ["N", 0.5846, 0.1198, 0.7734], ["O", 0.3263, 0.5196, 0.884], ["O", 0.3602, 0.9685, 0.1172], ["O", 0.1565, 0.6967, 0.5078], ["N", 0.7235, 0.7175, 0.3955], ["Si", 0.7361, 0.1134, 0.762], ["Si", 0.5235, 0.987, 0.7407], ["Si", 0.7803, 0.4498, 0.5087], ["Si", 0.1528, 0.1249, 0.2368], ["N", 0.9738, 0.8436, 0.8389], ["O", 0.0268, 0.4511, 0.9918], ["O", 0.9987, 0.6531, 0.6854], ["O", 0.2012, 0.8062, 0.0828], ["N", 0.8187, 0.0654, 0.4939], ["N", 0.9181, 0.2424, 0.0522], ["O", 0.2568, 0.5952, 0.6884], ["Si", 0.3642, 0.4246, 0.3975], ["Si", 0.6237, 0.5441, 0.703], ["O", 0.8643, 0.8245, 0.5437], ["O", 0.9213, 0.4342, 0.6799], ["Si", 0.6144, 0.7854, 0.3415], ["Ti", 0.8889, 0.1698, 0.1912], ["Si", 0.5872, 0.3489, 0.4925], ["Si", 0.3671, 0.5806, 0.7748], ["O", 0.9212, 0.3149, 0.8518], ["O", 0.2266, 0.0832, 0.3418], ["O", 0.1089, 0.6446, 0.9106], ["O", 0.026, 0.1741, 0.2693]]}, "run_times": ["r²SCAN and HSE06 on the channel's crystal in our DFT code (8 atoms): 8 s on 16 vCPUs (Intel Xeon).", "melt, quench and vibrations of the glass with PET-MAD, 6 runs (115 atoms): 1,601 to 1,998 s each on 4 vCPUs (Intel Xeon).", "r²SCAN relaxation of the glass in our DFT code, 6 runs (115 atoms): 264 to 386 s each on 16 vCPUs (Intel Xeon).", "levels of the glass in our DFT code, once with HSE06 and twice with dielectric-dependent PBE0, 6 runs (115 atoms): 275 to 444 s each on 16 vCPUs (Intel Xeon).", "melt and quench of the insulator on the channel with PET-MAD, 10 runs (288 atoms): 692 to 4,522 s each on 16 vCPUs (AMD EPYC, Intel Xeon).", "r²SCAN relaxation of the stack in our DFT code, 10 runs (384 atoms): 198 to 765 s each on 16 vCPUs (Intel Xeon)."]}